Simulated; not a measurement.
{"formula": "Cr2MoO6", "space_group": "P4_2/mnm", "property": "orbital make-up of the electronic states", "method": {"name": "r²SCAN+U (U = 1 eV on Cr and 2.7 eV on Mo), with Löwdin's projections of the states", "program": "our DFT code", "known_error": "In our tests on eleven compounds of Cr to Ni, VASP's U, which acts on other orbitals than our DFT code's, gave the d states 1 to 9 points more of the valence edge, in one made the lowest empty state another band's, and moved the d states' centre up by up to 0.4 eV and the anion's p down by up to 0.6 in the five where those were compared, while another choice of orbitals often changes a share by 10 to 60% of itself."}, "notes": ["Our DFT code projects the states on free atoms' orbitals, made orthogonal by Löwdin's method, and our own script averages over energy, so counts and shares are approximate.", "A shell's centre is the mean energy of the middle 80% of its filled states, over all its element's atoms, and its marks are the means around their 10% and 90% points. Its count includes its share of the bonds, so a formally empty shell has one too.", "What a shell has below the lowest energy that is counted, as in the 2s bands of N, O and F, is left out, so its count can be short.", "Energies are from the valence-band top, and states are counted down to −12 eV. A shell may have gaps between its marks, so its centre is a mean and needn't be a level. Weight in a distant band can pull a mark far out, and the centre too.", "The U lowers the filled states of the shell that it acts on and raises the empty ones, so these figures depend on its size.", "The shares of the highest filled and the lowest empty state are means over any states that are degenerate with them. Those within 0.3 eV can differ, since a flatter band nearby can outweigh that state.", "The rest of the states lies in shells that aren't named, such as most elements' outer s, or in no orbital, as between the atoms. Most metals' empty p shells aren't projected on, so their neighbours' counts and shares take in part of that weight.", "The remaining notes are on the crystal's structure and ground state.", "In our tests on oxides, the gap in r²SCAN with a U missed measured ones by 0.5 eV on average, and was about as often too wide as too narrow.", "r²SCAN+U can choose the wrong magnetic order, or give one to a crystal that really has none."], "values": {"filled_shells": {"Cr 3d": {"electrons_per_atom": 4.0, "centre_eV": -2.45, "lower_mark_eV": -5.7, "upper_mark_eV": -0.4}, "Mo 4d": {"electrons_per_atom": 3.3, "centre_eV": -5.33, "lower_mark_eV": -6.7, "upper_mark_eV": -2.1}, "O 2p": {"electrons_per_atom": 4.9, "centre_eV": -3.73, "lower_mark_eV": -6.2, "upper_mark_eV": -1.4}}, "shares_within_0.3_eV_of_the_valence_band_top_percent": {"Cr 3d": 51, "O 2p": 41, "Mo 4d": 5, "the rest": 3}, "shares_within_0.3_eV_of_the_conduction_band_bottom_percent": {"Mo 4d": 61, "Cr 3d": 19, "O 2p": 15, "the rest": 6}, "shares_of_the_highest_filled_state_percent": {"Cr 3d": 48, "O 2p": 45, "Mo 4d": 4, "the rest": 3}, "shares_of_the_lowest_empty_state_percent": {"Mo 4d": 61, "Cr 3d": 25, "O 2p": 9, "the rest": 5}}, "structure": {"cell": {"a": 4.582, "c": 8.852}, "sites": [["Cr", "4e", 0, 0, 0.3351], ["Mo", "2a", 0, 0, 0], ["O", "4f", 0.3001, 0.3001, 0], ["O", "8j", 0.3045, 0.3045, 0.3397]], "relaxed_in": "r²SCAN+U (U = 1 eV on Cr and 2.7 eV on Mo)", "starting_structure": "a guess, made by putting other elements into another crystal's structure, and relaxing or resizing it with learned potentials"}, "ground_state": {"method": "r²SCAN+U", "program": "our DFT code", "energy_above_hull_meV_per_atom": 12, "magnetic_order": "antiferromagnetic"}, "run_times": {"this_property": ["Our DFT code, r²SCAN+U single point with density of states (18 atoms, 108 k-points, 1,008-point k-mesh for the density of states, spin-polarised): 50 s on 16 vCPUs (AMD EPYC)."]}}